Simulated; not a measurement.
{"material": "A free film of wurtzite (P6₃mc) GaN with (0001) faces, 6 layers of cations thick, in a 2×2 cell, at its crystal's own lattice, with 1 × (OH⁻ added on the polarisation's positive face and H⁺ added on its negative one) in the cell", "series": ["A free film of a compound in the phase wurtzite (P6₃mc) with (0001) faces, 6 layers of cations thick, in a 2×2 cell, at its crystal's own lattice, with 1 × (OH⁻ added on the polarisation's positive face and H⁺ added on its negative one) in the cell. What changes is the compound.", "A free film of wurtzite (P6₃mc) GaN with (0001) faces, 6 layers of cations thick, in a 2×2 cell, at its crystal's own lattice. What changes is what cancels the polarisation's bound charge.", "A free film of wurtzite (P6₃mc) GaN with (0001) faces, 6 layers of cations thick, in a 2×2 cell, at its crystal's own lattice, with n × (OH⁻ added on the polarisation's positive face and H⁺ added on its negative one) in the cell. What changes is the number n."], "method": "Plane-wave PAW DFT in VASP 6.6.1, with static nuclei and a 600 eV cutoff, on a neutral periodic film of Ga24N24H2O with 14 Å of vacuum and a dipole correction. It was cut from the crystal's r²SCAN+rVV10 structure (indexed on a cell of 3.185, 3.185 and 5.188 Å at 90.0°, 90.0° and 120.0°), with a face of 6.369 × 6.369 Å at 60.0°. Energies are on a 3×3 k-mesh. There is no vibrational energy, substrate or electrode. The learned potential PET-MAD, with an electrostatic term of ours, relaxed 792 arrangements of a face on 1 cut of the crystal, with the inside held, and then 30 whole films. It also relaxed 3 starts made from the forms that like films take at another thickness or strain, in a smaller cell or in a like compound. With steps from PET-MAD, r²SCAN+rVV10 relaxed 6 structures, and this is the lowest that keeps the phase. The others ended -1.36, -1.53, -1.55, -1.55 and -1.58 eV from it. One that only DFT keeps may have little or no barrier against leaving its phase. No larger cell was searched, and no other phase unless this film or a like one fell into it. Its cations were cut only as they can be in the face's smallest cell. Every atom was free, with no symmetry. The other functionals' values are single points on that structure and on its crystal's. By our own marks, a film keeps its phase if at most a twentieth of its middle layers' bonds break, as few are new, and as vectors they lie within 0.28 Å of the crystal's on average. A bond that moves by over 1.2 Å counts as broken.", "known_errors": ["We have no measured energy for this sort of ending.", "The crystals' ionisation energies in HSE06, one-shot or self-consistent, against 9 from photoemission on oxides and GaN: 7% off on average (our mark is 10%), and 3 are too large in size; the changes between them are 71% off (mark 50%), and 24 of 27 go the right way. This missed our marks.", "A search with twice the effort, from another seed, found a lower form, by over 0.02 J/m², in 3 of 34 films with an ending or moved ions that keep their phase. The largest gain was 0.09 J/m², or 8% of their mean surface energy.", "The records give the forms so found, but a film with no such start may have missed as much.", "With hydrogen on the faces, the levels depend on which of several nearly tied arrangements is lowest. In 33 of our first 94 watered films with several forms, those within 0.1 eV of each other differed by over 0.5 eV in the vacuum's step, and by up to 1.9 eV, or 30% of an ionisation energy.", "In PBEsol, Quantum ESPRESSO's energies for each area differ from VASP's by 1.1% on average, in 82 of our bare films.", "On average over the 22 of our bare GaN films that had both, one-shot HSE06 differs from self-consistent HSE06 by 0.2% in the energy for each area, +0.15 eV (+2.4%) in the ionisation energy and -0.00 eV (-0.1%) in the gap."], "doubts": ["Some of these results are doubtful; see the notes after them."], "thickness_at_the_crystal's_density_nm": 1.56, "r²SCAN+rVV10_phase": "Of the 48 bonds that its middle has as cut, it has broken 0, and it has made 0 new. As vectors they lie 0.06 Å from the crystal's. The coordination there is 4.0. So it keeps its phase. It is only metastable, as another film that was found lies 1.58 eV a cell (66 meV per cation) lower in r²SCAN+rVV10, at the same lattice. Of the 48 bonds that that one's middle has as cut, it has broken 6, and it has made 3 new. As vectors they lie 0.42 Å from the crystal's. The coordination there is 3.9. So it has left its phase, as it was cut. Of the compound's crystals that we calculated, each turned and strained to fit, the nearest to its middle is layered hexagonal (P6₃/mmc), with the atoms a root-mean-square 0.29 Å off, and the next is wurtzite (P6₃mc), at 0.34 Å. That is no close fit.", "energies": {"about": "The film's energy over that of its crystal and the gases, for the area of its two faces, so it's their mean. The cell takes up 1 H2O, as free molecules at 0 K.", "excess_energy_J_per_m2": {"r²SCAN+rVV10": 2.346, "r²SCAN": 2.16, "PBEsol": 2.038, "LDA": 2.109, "spread_as_percent_of_the_main_value": 13}, "the_compound's_usual_phase": "wurtzite (P6₃mc)", "the_film's_energy_over_that_phase's_crystal_and_the_gases_meV_per_cation": {"r²SCAN+rVV10": 428.7, "r²SCAN": 394.7, "PBEsol": 372.3, "LDA": 385.4}, "energy_of_the_change_from_the_bare_film_eV": {"for": "each pair of charges", "r²SCAN+rVV10": -5.088, "r²SCAN": -4.984, "PBEsol": -4.591, "LDA": -4.885, "methods_agree_on_the_sign": "yes"}}, "r²SCAN+rVV10_stress": {"about": "The film's stress beyond its crystal's, as the mean of its two faces. It's positive where a face would shrink, and x is along the cell's first axis.", "excess_stress_N_per_m": {"xx": -1.77, "yy": -1.3, "xy": -0.41}}, "r²SCAN+rVV10_polarisation": {"the_crystal's_bound_charge_by_formal_charges": "2.96 e on each face of the cell (135 μC/cm²), positive on the top", "opposite_charge_of_the_moved_ions_e": 1, "cations'_mean_shift_against_the_anions_along_x_y_and_the_normal_A": {"in_the_crystal": [0.0, 0.0, 0.64], "in_the_film's_middle": [0.0, 0.0, 0.577]}, "about_that_shift": "The film's is the crystal's, plus the mean change in each middle cation's offset from the centre of the 5 anions that are its nearest in the unstrained crystal.", "that_shift_in_the_middle_along_the_crystal's_as_percent_of_it": 90}, "levels_eV": {"the_top's_vacuum_over_the_bottom's": {"r²SCAN+rVV10": -2.32, "r²SCAN": -2.36, "PBEsol": -2.25, "LDA": -2.29}, "a_triplet's_energy_over_this_state_in_r²SCAN+rVV10": "about -0.5. "}, "r²SCAN+rVV10_structure": {"about": "Coordinations are Hoppe's effective ones, with their weighted bond lengths. An anion's charge is Bader's, with its hydrogens'. A face's anions are those down to 1.2 Å under its outer layer of cations.", "space_group_within_0.05_A": "P1", "its_cut_leaves_two_like_faces": false, "the_crystal": {"coordination": 4.0, "bond_A": 1.949, "bader_charge_e": 1.62, "anions": ["8 N on 4 cations at 1.95 Å, -1.62 e"]}, "layers_of_cations_from_the_top": {"coordination": [3.4, 3.8, 4.0, 4.0, 4.0, 3.8], "bond_A": [1.951, 1.94, 1.943, 1.943, 1.939, 1.911], "bader_charge_e": [1.43, 1.61, 1.63, 1.63, 1.63, 1.65]}, "spacings_between_them_A": [2.602, 2.586, 2.58, 2.585, 2.599], "their_changes_from_the_crystal's_percent": [0.3, -0.3, -0.5, -0.3, 0.2], "each_face's_anions_and_any_foreign_ones_inside": {"top": ["4 N on 4 cations at 1.97 Å, -1.58 e", "1 OH on 2 cations at 2.05 Å, -0.71 e"], "bottom": ["3 N on 3 cations at 1.87 Å, -1.44 e", "1 NH on 3 cations at 1.95 Å, -1.06 e"]}, "cell_A": [[6.369, 0.0, 0.0], [3.185, 5.516, 0.0], [0.0, 0.0, 30.7]], "fractional_positions": {"H": "0.0033 0.0037 0.7727; 0.3333 0.8335 0.2273", "O": "0.0518 0.0524 0.7466", "Ga": "0.3346 0.3355 0.7077; 0.3072 0.8538 0.7002; 0.8530 0.3079 0.7002; 0.8307 0.8314 0.6910; 0.6621 0.6630 0.6156; 0.6624 0.1707 0.6152; 0.1700 0.6631 0.6151; 0.1696 0.1702 0.6143; 0.8319 0.8326 0.5315; 0.8327 0.3335 0.5308; 0.3330 0.8333 0.5307; 0.3336 0.3339 0.5303; 0.1651 0.6670 0.4469; 0.1658 0.1674 0.4468; 0.6673 0.6663 0.4468; 0.6671 0.1659 0.4466; 0.3333 0.8332 0.3638; 0.3332 0.3334 0.3623; 0.8333 0.3333 0.3621; 0.8332 0.8332 0.3620; 0.1643 0.1720 0.2785; 0.1645 0.6636 0.2785; 0.6727 0.6635 0.2784; 0.6671 0.1665 0.2762", "N": "0.6587 0.6595 0.6887; 0.6647 0.1678 0.6801; 0.1671 0.6655 0.6800; 0.1746 0.1753 0.6771; 0.8304 0.8311 0.5979; 0.8328 0.3337 0.5961; 0.3330 0.8336 0.5960; 0.3347 0.3352 0.5944; 0.1644 0.6683 0.5120; 0.1660 0.1669 0.5120; 0.6664 0.6665 0.5119; 0.6679 0.1650 0.5119; 0.3330 0.8333 0.4286; 0.3331 0.3335 0.4279; 0.8330 0.3333 0.4277; 0.8329 0.8332 0.4276; 0.1681 0.1638 0.3444; 0.1681 0.6680 0.3444; 0.6638 0.6679 0.3443; 0.6664 0.1668 0.3441; 0.8339 0.8330 0.2648; 0.3336 0.3332 0.2648; 0.8340 0.3331 0.2647; 0.3337 0.8332 0.2606"}}, "notes_on_the_results": {"doubts": ["The gap of the film is closed in r²SCAN+rVV10, so electrons may have moved between its faces or into empty states. Its k-mesh is then too coarse, so its energies and the vacuum's step are unsure, and no band edge is given.", "A triplet of the film lies 0.46 eV lower in r²SCAN+rVV10. The values are those without spin.", "By formal charges, the crystal's polarisation and any moved ions leave over 11 μC/cm² on each face. So its energy and stress include those of the field and the changed polarisation throughout it, and aren't its faces' own.", "Any faces with which it leaves its phase are passed over, so its faces needn't be those that it has at other thicknesses.", "No barrier towards the lower film was calculated, so this one may only rest on a shoulder on the way there."]}, "run_times": ["a crystal's r²SCAN+rVV10 relaxation in VASP, with steps from PET-MAD, 4 runs (2 to 4 atoms): 209 to 715 s each on 8 vCPUs (AMD EPYC).", "a search of the faces with the learned potential PET-MAD, 5 runs (12 to 51 atoms): 56 to 236 s each on 16 vCPUs (Intel Xeon).", "a film's r²SCAN+rVV10 relaxation in VASP, with steps from PET-MAD, 3 runs (51 atoms): 4,452 to 7,141 s each on 16 vCPUs (Intel Xeon).", "a film's r²SCAN+rVV10 relaxation in VASP, with steps from PET-MAD, 6 runs (51 atoms): 709 to 2,300 s each on 32 vCPUs (AMD EPYC, Intel Xeon).", "relaxations with the learned potential PET-MAD, 3 runs (12 to 51 atoms): 34 to 69 s each on 8 vCPUs (AMD EPYC, Intel Xeon).", "a film's single points in VASP, in r²SCAN+rVV10, r²SCAN, PBEsol and the LDA, with Bader's charges by critic2 (51 atoms): 4,668 s on 16 vCPUs (Intel Xeon).", "a film's r²SCAN+rVV10 single point in VASP, as a triplet (51 atoms): 4,013 s on 16 vCPUs (Intel Xeon).", "a crystal's single points in VASP, in r²SCAN+rVV10, r²SCAN, PBEsol and the LDA, with Bader's charges by critic2 (16 atoms): 402 s on 16 vCPUs (AMD EPYC).", "a crystal's single points in VASP, in r²SCAN+rVV10, r²SCAN, PBEsol and the LDA, with Bader's charges by critic2, 2 runs (4 atoms): 160 to 286 s each on 8 vCPUs (AMD EPYC).", "a film's r²SCAN+rVV10 relaxation in VASP, with steps from PET-MAD, 3 runs (12 atoms): 466 to 2,249 s each on 8 vCPUs (AMD EPYC, Intel Xeon).", "a film's single points in VASP, in r²SCAN+rVV10, r²SCAN, PBEsol and the LDA, with Bader's charges by critic2 (12 atoms): 1,601 s on 8 vCPUs (AMD EPYC).", "a film's r²SCAN+rVV10 single point in VASP, as a triplet (12 atoms): 935 s on 8 vCPUs (AMD EPYC).", "a molecule's r²SCAN+rVV10 relaxation in VASP, and its single points in the other functionals (3 atoms): 457 s on 16 vCPUs (AMD EPYC).", "a crystal's r²SCAN+rVV10 relaxation in VASP, with steps from PET-MAD (8 atoms): 533 s on 16 vCPUs (AMD EPYC).", "a crystal's one-shot HSE06 single point in VASP, after one in r²SCAN+rVV10 (4 atoms): 320 s on 8 vCPUs (AMD EPYC).", "a crystal's one-shot HSE06 single point in VASP, after one in r²SCAN+rVV10 (16 atoms): 633 s on 16 vCPUs (AMD EPYC)."]}